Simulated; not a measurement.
{"formula": "Mn3Ni", "space_group": "Pmmn", "property": "electric field gradients and quadrupole couplings", "method": {"name": "r²SCAN", "program": "our DFT code", "known_error": "In our tests on 74 crystals, none a known magnet or with a U, 83 quadrupole couplings lay typically 10% from the measured ones, but small ones can be far off, and in four salts with nearly degenerate d orbitals Fe's Mössbauer splittings were mostly 1.6 to 3 times too large."}, "notes": ["The gradients are for atoms at rest. Vzz is the tensor's principal value of largest size. A coupling is the size of eQVzz/h, for the isotope's tabulated quadrupole moment Q (Stone, IAEA, INDC(NDS)-0833, 2021). A site's number counts its element's sites in the structure's order.", "The gradient at Ni is less sure than the known error says. In our repeats of gradients over 0.3 × 10²¹ V/m² that passed our other checks, our DFT code's and VASP's sizes differed by over a quarter at 17 of 48 sites of Ni and 12 of 44 of Ir, against 4% of all others.", "The gradients are those of the magnetic state, whose order, uneven filling of the orbitals or slight distortion can give a site a gradient or an asymmetry that the structure's symmetry forbids. Where it makes a site's atoms differ, the largest is given. An NQR line leaves out the hyperfine field of that order, which would split it.", "The remaining notes are on the crystal's structure and ground state.", "r²SCAN can give a metal moments that are too large, or that the real one lacks, and can choose the wrong order.", "r²SCAN's large moments on Mn made several metals' volumes over 5% too large in our tests."], "caution": "Some of these results are doubtful; see the notes after them.", "values": {"sites": {"Mn1": {"Vzz_1e21_V_per_m2": 2.4, "asymmetry": 0.91, "Vzz_axis": "along b", "isotope": "55Mn", "quadrupole_coupling_size_MHz": 19.1, "highest_NQR_line_MHz": 5.14}, "Mn2": {"Vzz_1e21_V_per_m2": -1.29, "asymmetry": 0.26, "Vzz_axis": "along its bonds to Mn and Ni", "isotope": "55Mn", "quadrupole_coupling_size_MHz": 10.3, "highest_NQR_line_MHz": 3.04}, "Ni": {"Vzz_1e21_V_per_m2": -0.68, "asymmetry": 0.79, "isotope": "61Ni", "quadrupole_coupling_size_MHz": 2.65, "highest_NQR_line_MHz": 1.46}}}, "structure": {"origin_choice": 2, "cell": {"a": 3.551, "b": 7.387, "c": 3.987}, "sites": [["Mn", "2a", 0.25, 0.25, 0.2248], ["Mn", "4e", 0.25, 0.4956, 0.7369], ["Ni", "2b", 0.25, 0.75, 0.2614]], "relaxed_in": "r²SCAN", "starting_structure": "a calculated one from the Alexandria database"}, "ground_state": {"method": "r²SCAN", "program": "our DFT code", "energy_above_hull_meV_per_atom": 1, "magnetic_order": "antiferromagnetic"}, "notes_on_the_results": {"notes": ["By Löwdin's projections, Mn1's d orbitals hold 5.65 electrons, and dxy + dx²−y² − (dxz + dyz)/2 − dz² is +0.01, with z along the axis of Vzz; Mn2's d orbitals hold 5.61 electrons, and dxy + dx²−y² − (dxz + dyz)/2 − dz² is 0.00, with z along the axis of Vzz. These counts move charge from anions to cations, so they compare only between sites with like neighbours, and to about 0.03 electron. A positive imbalance makes Vzz more positive, but uneven p orbitals, which aren't counted, often outweigh it.", "At Ni, a coarser mesh of k-points may change the gradient by up to a quarter, or by 0.04 × 10²¹ V/m² where it is small.", "Where the asymmetry is near 1, Vzz's sign and axis say little.", "The remaining notes are on the crystal's structure and ground state.", "The crystal's relaxation moved far from the starting structure."]}, "run_times": {"this_property": ["Our DFT code, r²SCAN single point with electric field gradients, 2 runs (16 atoms, spin-polarised): 38 s (440 k-points) and 66 s (864 k-points) on 16 vCPUs (AMD EPYC).", "Our DFT code, r²SCAN single point (16 atoms, 384 k-points, spin-polarised): 59 s on 16 vCPUs (AMD EPYC).", "Together these used 43 vCPU-minutes."]}}